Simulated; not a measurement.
{"series": "IrO(MeCp)* (MeCp is methylcyclopentadienyl, C6H7), on the clean faces of conductors", "what_changes": "the face", "about": "These values are gathered from the members' own records, and the series may have further members that aren't given here. A pair of members is compared in the methods that have both. The methods disagree on it if two put it in opposite orders, each by more than any stated margin, and it's otherwise too close to tell if one is within that margin. Signs are counted likewise. A percentage is null where the mean size is within the margin. Agreement between methods doesn't show that they're right.", "quantities": [{"quantity": "the energy of Ir(solid) + 6 CH4(g) + H2O(g) → IrO(MeCp)* + 9.5 H2(g), in eV", "methods_and_checks": ["Plane-wave PAW DFT. rev-vdW-DF2 made the structures and vibrations, from starts that learned potentials proposed, and r²SCAN+rVV10, optB88-vdW and RPBE are single points on those structures. optB88-vdW is close kin to rev-vdW-DF2, so their agreement shows little, and RPBE has no dispersion, so it binds large fragments too weakly. A star marks what is adsorbed. Each fragment is alone in its cell on a clean face, where a film that grows is crowded and rough. Energies are electronic, with no zero-point energy unless they say so. Against 9 binding energies of H, O and small molecules on Ru, Rh and Ir, derived from measurements, the mean absolute error was 0.33 eV (29% of the mean size) in rev-vdW-DF2, 0.49 (43%) in r²SCAN+rVV10, 0.33 (29%) in optB88-vdW and 0.29 (25%) in RPBE. In rev-vdW-DF2, all of them were too strong. RPBE's error is mostly that of NH₃ and two alkanes, which it binds too weakly or not at all. In rev-vdW-DF2, 7 differences between them of over 0.2 eV (0.61 on average) were 25% off, and 100% had the right sign. So rev-vdW-DF2 missed our pass mark (0.2 eV and 25%, with differences under 50% off and 85% right in sign). Trends between faces are barely tested. No measured case had a halogen, a precursor or a large ligand, or was on Mo or a compound. In all 26 whole reactions that were checked against tabulated enthalpies (of metal halides, carbonyls and RuO₄), all four methods put the way from the gaseous precursor to the film too far uphill, by a mean 1.6 to 1.9 eV a molecule (47% to 57% of the mean size). Their spread doesn't show this error, and how it's shared among the steps is unknown."], "members": [{"member": "Ir(100)", "note": "It has a ring that lies on the slab, and holds its Ir by only one carbon, so it's well on the way to splitting.", "rev-vdW-DF2": 4.87, "r²SCAN+rVV10": 5.46, "optB88-vdW": 4.87, "RPBE": 7.23}, {"member": "Ir(111)", "note": "It has a ring that lies on the slab, and holds its Ir by only one carbon, so it's well on the way to splitting.", "rev-vdW-DF2": 5.94, "r²SCAN+rVV10": 6.54, "optB88-vdW": 5.93, "RPBE": 8.32}, {"member": "Ir(211)", "note": "It has a ring that lies on the slab, and holds its Ir by only one carbon, so it's well on the way to splitting.", "rev-vdW-DF2": 4.78, "r²SCAN+rVV10": 5.22, "optB88-vdW": 4.81, "RPBE": 7.14}], "agreement": {"margin": 0.05, "all methods but RPBE": {"on_each_member's_sign": {"agree": 3, "disagree": 0}, "on_each_pair's_order": {"agree": 3, "disagree": 0}}, "all methods": {"on_each_member's_sign": {"agree": 3, "disagree": 0}, "on_each_pair's_order": {"agree": 3, "disagree": 0}}, "r²SCAN+rVV10 against rev-vdW-DF2": {"on_each_member's_sign": {"agree": 3, "disagree": 0}, "on_each_pair's_order": {"agree": 3, "disagree": 0}, "mean_difference": 0.543, "mean_absolute_difference_as_percent_of_the_mean_size": 10.5, "mean_absolute_difference_in_changes_between_members_as_percent_of_their_mean_size": 13.8}, "optB88-vdW against rev-vdW-DF2": {"on_each_member's_sign": {"agree": 3, "disagree": 0}, "on_each_pair's_order": {"agree": 3, "disagree": 0}, "mean_difference": 0.00667, "mean_absolute_difference_as_percent_of_the_mean_size": 0.3, "mean_absolute_difference_in_changes_between_members_as_percent_of_their_mean_size": 3.4}, "RPBE against rev-vdW-DF2": {"on_each_member's_sign": {"agree": 3, "disagree": 0}, "on_each_pair's_order": {"agree": 3, "disagree": 0}, "mean_difference": 2.37, "mean_absolute_difference_as_percent_of_the_mean_size": 45.5, "mean_absolute_difference_in_changes_between_members_as_percent_of_their_mean_size": 1.7}}}]}